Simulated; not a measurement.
{"formula": "MnPd2Au", "space_group": "P4/mmm", "property": "Mössbauer parameters", "of": {"nucleus": "197Au"}, "method": {"name": "r²SCAN", "program": "dft", "known_error": "Those of linear gold(I) were 11 to 38% too small, and those of square-planar gold(III) up to 1.9 mm/s off, most of all where the measured one is near zero. These runs use the DFT code's usual PAW data, as the ground state did."}, "notes": ["The hyperfine field rests on the calculated magnetic order, leaves out its orbital and dipolar parts, which can be as large, and isn't given as a value. It has hardly been tested at this nucleus, and may be several times off.", "Spin–orbit coupling is left out, which can move the gradients at and beside Au. In our tests it moved some heavy elements' by next to nothing, and Bi's in Bi₂Se₃ by over half.", "The gradients are those of the magnetic state, whose order, uneven filling of the orbitals or slight distortion can give a site a gradient or an asymmetry that the structure's symmetry forbids.", "The remaining notes are on the crystal's structure and ground state.", "r²SCAN can give a metal moments that are too large, or that the real one lacks, and can choose the wrong order."], "structure": {"cell": {"a": 4.009, "c": 3.852}, "sites": [["Mn", "1a", 0, 0, 0], ["Pd", "2e", 0, 0.5, 0.5], ["Au", "1c", 0.5, 0.5, 0]], "relaxed_in": "r²SCAN", "starting_structure": "a calculated one from the Alexandria database"}, "values": {"sites": {"Au": {"isomer_shift_mm_per_s": null, "quadrupole_splitting_mm_per_s": -0.91, "Vzz_1e21_V_per_m2": -8.54, "asymmetry": 0, "Vzz_axis": "along c", "contact_hyperfine_field_T": null}}}, "ground_state": {"method": "r²SCAN", "program": "dft", "energy_above_hull_meV_per_atom": 0, "magnetic_order": "ferromagnetic"}, "notes_on_the_results": {"notes": ["The parameters are for atoms at rest. Velocities are for the γ ray of 77.3 keV. The splitting has the sign of eQVzz, for the ground level's tabulated quadrupole moment Q of +547 mb (Stone, IAEA, INDC(NDS)-0833, 2021).", "At Au the isomer shift comes out as +2.17 mm/s.", "At Au the calculation gives a contact hyperfine field of −83.6 T, counted as positive along the crystal's net spin moment.", "By Löwdin's projections in the DFT code, Au's d orbitals hold 9.71 electrons, and dxy + dx²−y² − (dxz + dyz)/2 − dz² is −0.01, with z along the axis of Vzz. These counts move charge from anions to cations, so they compare only between sites with like neighbours, and to about 0.03 electron. A positive imbalance makes Vzz more positive, but uneven p orbitals, which aren't counted, often outweigh it.", "The isomer shift is against a source in Pt, from the density at the nucleus by a straight line that is fitted to the measured shifts of 12 sites. It misses those by nearly a fifth of their range, so the shift isn't given as a value."]}, "run_times": {"this_property": ["r²SCAN single point with electric field gradients (4 atoms, 15,680 k-points, spin-polarised): 44 s on 16 vCPUs (Intel Xeon).", "r²SCAN single point with electric field gradients on a coarser k-mesh as a check (4 atoms, 6,000 k-points, spin-polarised): 2.2 min on 4 vCPUs (Intel Xeon).", "r²SCAN single point (4 atoms, 3,456 k-points, spin-polarised): 77 s on 4 vCPUs (AMD EPYC).", "Together these used 26 vCPU-minutes."]}}